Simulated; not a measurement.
{"formula": "LaGaTe2", "space_group": "P2_1/m", "property": "lattice thermal conductivity", "of": {"temperature_K": 600}, "method": {"name": "the phonons' Boltzmann equation with three-phonon, four-phonon and isotope scattering, and wave-like tunnelling between branches, on forces from r²SCAN+rVV10", "program": "The DFT code, phono3py 4.13 and FourPhonon 1.3, with our own scripts for the force constants", "known_error": "In our tests near 300 K, some in PBEsol, crystals that were too anharmonic for this method or had imaginary modes came out at 0.3 to 4 times the measured value."}, "notes": ["The crystal is taken as perfectly ordered, and any mixing of its elements on one kind of site, as in a solid solution, would usually lower the conductivity, and greatly if their masses differ widely.", "Wavevectors q are in the reciprocal axes of the conventional cell.", "The values leave out spin–orbit coupling.", "The remaining notes are on the crystal's structure and ground state.", "The gap in r²SCAN+rVV10 is typically 20 to 30% too narrow, by our tests."], "caution": "Some of these results are doubtful; see the notes after them.", "structure": {"cell": {"a": 6.293, "b": 4.503, "c": 8.839, "beta": 110.32}, "sites": [["La", "2e", 0.1359, 0.25, 0.2919], ["Ga", "2e", 0.2663, 0.25, 0.8125], ["Te", "2e", 0.7043, 0.25, 0.4207], ["Te", "2e", 0.7241, 0.25, 0.9306]], "relaxed_in": "r²SCAN+rVV10", "starting_structure": "a calculated one from the Alexandria database"}, "values": {"conductivity_W_per_m_K": null}, "ground_state": {"method": "r²SCAN+rVV10", "program": "dft", "energy_above_hull_meV_per_atom": 23, "magnetic_order": "none"}, "notes_on_the_results": {"notes": ["The conductivity isn't settled, since at 600 K the calculated widths of its phonons are on average 19.5% of their frequencies, counting none as over 100%, and we trust this perturbation theory only up to 8%. Without four-phonon scattering, whose calculated rates are unsure once they are so high, the mean width would be 8.5%. The fitted force constants give no imaginary phonon.", "The solution itself came to 0.55 W/(m K), as a mean over directions. That and the figures below may be far off, and count as no values. In our tests, crystals that were too anharmonic mostly came out at 0.4 to 0.9 times their measured conductivities, but CuI at 4 times. The force constants were fitted to the forces in 178 randomly displaced supercells, with Born charges found by perturbation theory with r²SCAN.", "By direction, the solution came to 0.57 W/(m K) along a, 0.52 along b and 0.55 along c.", "The heat capacity is 1.40 MJ/(m³ K). In displacements as large as classical thermal motion's, the cubic forces are 27% of the harmonic ones. The strongest bonds set that figure, which says little of a loosely held atom. Over all the modes, most of which carry little heat, the phonons' widths are on average 19.5% of their frequencies, and would be 8.5% without four-phonon scattering. Four-phonon collisions make 33% of the scattering of those that carry the heat.", "Half of the heat is carried by phonons below 24 cm⁻¹, and nine tenths below 92, in a spectrum that reaches 196 and whose widest gap runs from 161 to 187. Half is carried by free paths of over 17 nm, in modes that hold 0.26% of the heat capacity. Half is carried by phonons that are faster than 2.1 km/s, and half by those that live longer than 7.5 ps. These medians follow whichever modes still carry the heat, so more scattering can raise them.", "By frequency, in steps of 20 cm⁻¹ from zero, the shares of the heat are 37, 37, 8, 5, 4 and 4%, with 5% above 120. By branch, counted from the lowest at each wavevector, the first 6 carry 35, 21, 25, 2, 1 and 2%, and the other 18 together 15%.", "These are the 8 modes with the largest shares of the heat on this mesh of 1,485 wavevectors, each with its number of equivalent wavevectors, its frequency, speed and lifetime, and their joint share: branch 1 at q = (0, 1/15, 1/9), ×4, 12 cm⁻¹, 1.8 km/s, 52 ps, 3.3%; branch 3 at q = (1/11, 0, −1/9), ×2, 21 cm⁻¹, 3.9 km/s, 19 ps, 3.3%; branch 3 at q = (0, 0, 1/9), ×2, 16 cm⁻¹, 3.6 km/s, 25 ps, 3.3%; branch 1 at q = (0, 0, 1/9), ×2, 9 cm⁻¹, 2.1 km/s, 69 ps, 3.1%; branch 3 at q = (1/11, 0, 0), ×2, 21 cm⁻¹, 4.0 km/s, 14 ps, 2.8%; branch 2 at q = (1/11, 0, 0), ×2, 11 cm⁻¹, 2.2 km/s, 47 ps, 2.7%; branch 1 at q = (0, 1/15, 0), ×2, 11 cm⁻¹, 2.1 km/s, 45 ps, 2.6%; branch 3 at q = (1/11, 1/15, 0), ×4, 26 cm⁻¹, 3.6 km/s, 8.8 ps, 2.4%. The modes nearest Γ also stand for the longer waves that the mesh misses, so their shares, and those of the lowest frequencies, depend on the mesh. The four-phonon rates are sampled at random, so the lifetime and share of a mode that is scattered mostly that way can be far off.", "It would be 45% higher without four-phonon scattering, the same with one isotope of each element, and the same by relaxation times, which treat every collision as resisting the flow. Tunnelling between modes gives 33% of it, or 0.18 W/(m K), which is left out of the shares of the heat above. Our own correction for the longest sound waves, which phono3py's mesh samples poorly, gives 12% of the conductivity. In grains of 100 nm, whose walls scatter every phonon, it is 0.46 W/(m K), or 84% as much. That includes 0.18 W/(m K) of tunnelling, which was calculated again with the walls' scattering added to the modes' widths. Of the heat in those grains, tunnelling aside, half is carried below 29 cm⁻¹ and nine tenths below 105, and the lowest three branches carry 75%. With tunnelling, the conductivity within such a grain is 0.47 W/(m K) along a, 0.45 along b and 0.47 along c. Tunnelling isn't calculated again for the mean values without four-phonon scattering and with one isotope of each element, but is held at 0.18 W/(m K).", "By the fitted force constants, the lowest optical mode at Γ is 53 cm⁻¹, moving the atoms mostly along c, with 73% of its kinetic energy on Ga and 21% on La; and the lowest mode of the waves that double the cell, at q = (1/2, 1/2, 0), is 32 cm⁻¹, moving the atoms mostly along c, with 93% of its kinetic energy on Ga. Under 40 cm⁻¹ the fit can be off by tens of cm⁻¹, and can hide a weak instability. A mode can be low because its atoms are heavy, so these shares needn't show which atom is held most loosely.", "At 600 K its phonons are strongly damped. Heat then also shifts their frequencies, which is left out, and can change the value by a third or more.", "A separate calculation of its harmonic spectrum, by frozen waves, found no imaginary mode at its own wavevectors."]}, "run_times": {"this_property": ["Drawing of randomly displaced supercells: 1 s on 4 vCPUs (Intel Xeon).", "r²SCAN+rVV10 single point, 139 runs: from 10 s (24 atoms, 12 k-points) to 4.1 min (40 atoms, 12 k-points) on 4 vCPUs, summing to 91 min.", "r²SCAN+rVV10 single point, 43 runs: from 5 s (24 atoms, 12 k-points) to 45 s (40 atoms, 8 k-points) on 16 vCPUs, summing to 9.6 min.", "r²SCAN DFPT permittivity and Born charges with their ground state (8 atoms, 96 k-points, 288-point k-mesh for the density and further k-points of its own for the field's response): 7.1 min on 4 vCPUs (Intel Xeon 6975P-C).", "phono3py and FourPhonon, phonon Boltzmann transport with three-phonon scattering and randomly sampled four-phonon processes, after a fit of force constants to given forces (8 atoms, 1,485 three-phonon q-points): 9.6 min on 16 vCPUs (AMD EPYC).", "Together these used 12 vCPU-hours."]}}